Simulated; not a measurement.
{"formula": "Ag2In2TeSe3", "space_group": "C2", "property": "surface energy and band edges", "of": {"face": "(1 1 0)", "terminations": ["Ag, with Se at 0.81 Å beneath it as cut", "Se, with In at 0.62 Å beneath it as cut"]}, "method": {"name": "r²SCAN+rVV10 on a slab, with HSE06 for the band edges that are marked so", "program": "dft", "known_error": "In our tests on ten faces, ionisation energies were on average 0.4 eV off in HSE06 and 0.8 in r²SCAN, and up to 1.1 and 1.7 too low (MgO), and seven faces' affinities 0.3 and 0.4 eV off on average, and up to 0.9 and 1.2; the surface energy is untested."}, "notes": ["The cut breaks 7.1 Ag–Se (2.64 to 2.66 Å) and 2.4 In–Se (2.61 Å) bonds per nm², for the two new faces together.", "The slab's two sides differ, so its energy and stress are their means, and any pair of numbers is in the order of the terminations.", "The slab is bare and stoichiometric. A learned potential (PET-OMat) chose its cut and starting positions, from which r²SCAN+rVV10 relaxed it, with its middle held. A reconstruction may have been missed.", "The values leave out spin–orbit coupling.", "The remaining notes are on the crystal's structure and ground state.", "r²SCAN+rVV10 puts Cu's and Ag's filled d levels too high, so such a compound's gap is typically 0.6 to 1.1 eV too narrow, and can close."], "caution": "Some of these results are doubtful; see the notes after them.", "values": {"mean_surface_energy_J_per_m2": 0.46, "ionisation_energy_eV": [5.34, 5.62], "electron_affinity_eV": [4.94, 5.21], "ionisation_energy_hse06_eV": [5.63, 5.93], "electron_affinity_hse06_eV": [4.71, 5.01], "mean_tensile_surface_stress_averaged_over_directions_N_per_m": 0.0, "outer_atoms_move_out_from_slab_middle_A": [{"Ag": -1.05}, {"Se": -0.1}]}, "structure": {"cell": {"a": 13.485, "b": 6.165, "c": 6.248, "beta": 116.81}, "sites": [["Ag", "4c", 0.1331, 0, 0.8679], ["In", "4c", 0.1272, 0.5196, 0.3848], ["Te", "2a", 0, 0.2526, 0], ["Se", "2b", 0, 0.7603, 0.5], ["Se", "4c", 0.2507, 0.2659, 0.7412]], "relaxed_in": "r²SCAN+rVV10", "starting_structure": "a calculated one from the Open Quantum Materials Database", "slab": {"atoms": 32, "thickness_A": 21.9, "surface_cell": {"a": 6.25, "b": 7.41, "gamma": 114.2}}}, "ground_state": {"method": "r²SCAN+rVV10", "program": "dft", "energy_above_hull_meV_per_atom": 8, "magnetic_order": "none"}, "notes_on_the_results": {"notes": ["Relaxing forms new Ag–Ag bonds of 2.88 Å.", "It moves Ag atoms by up to 1.2 Å, so the values are of a face that has rearranged, and may no longer end as it was cut.", "Another cut of this face gives 0.44 J/m², as the mean of its two sides."]}, "run_times": {"this_property": ["The learned potential PET-OMat, first guess at the structure, which DFT may not use (8 atoms): 11 s on 4 vCPUs (Intel Xeon).", "The learned potential PET-OMat, screening and relaxations of candidate slabs, 3 runs (at most 128 atoms): from 55 s (1 face) to 4.7 min (15 faces) on 16 vCPUs, summing to 6.8 min.", "r²SCAN+rVV10 single point, 14 runs (cell with vacuum): from 22 s (24 atoms, 9 k-points) to 65 s (32 atoms, 20 k-points) on 16 vCPUs (AMD EPYC), summing to 10 min.", "r²SCAN+rVV10 single point, 4 runs: from 40 s (8 atoms, 140 k-points) to 1.7 min (24 atoms, 20 k-points, cell with vacuum) on 4 vCPUs, summing to 4.4 min.", "r²SCAN+rVV10 relaxation in a fixed cell (24 atoms, 12 k-points, cell with vacuum, 7 steps): 1.8 min on 4 vCPUs (AMD EPYC 9R45).", "r²SCAN+rVV10 relaxation in a fixed cell, 7 runs (12 k-points, cell with vacuum): from 52 s (24 atoms, 6 steps) to 84 s (32 atoms, 7 steps) on 16 vCPUs (AMD EPYC), summing to 7.2 min.", "r²SCAN+rVV10 single point with band energies, 4 runs (32 atoms, 20 k-points, bands at 20 k-points, cell with vacuum): 68 to 84 s each on 16 vCPUs (AMD EPYC), summing to 5.0 min.", "r²SCAN+rVV10 single point with band energies (8 atoms, 75 k-points, bands at 1 k-point): 14 s on 4 vCPUs (AMD EPYC).", "HSE06 single point with band energies (8 atoms, 75 k-points, bands at 1 k-point): 39 s on 16 vCPUs (AMD EPYC).", "HSE06 single point, 4 runs: from 1.7 min (8 atoms, 75 k-points) to 14 min (24 atoms, 9 k-points, cell with vacuum) on 16 vCPUs (AMD EPYC), summing to 41 min.", "Together these used 19 vCPU-hours.", "These runs were for 4 cuts of its faces together."]}}